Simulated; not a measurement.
{"formula": "Au2ZnGa8", "space_group": "C2/m", "property": "electric field gradients and quadrupole couplings", "method": {"name": "r²SCAN", "program": "dft", "known_error": "These runs use's own PAW data, which differ from the ground state's."}, "notes": ["The gradients are for atoms at rest. Vzz is the tensor's principal value of largest size. A coupling is the size of eQVzz/h, for the isotope's tabulated quadrupole moment Q (Stone, IAEA, INDC(NDS)-0833, 2021). A site's number counts its element's sites in the structure's order.", "Spin–orbit coupling is left out, which can move the gradients at and beside Au. In our tests it moved some heavy elements' by next to nothing, and Bi's in Bi₂Se₃ by over half."], "caution": "Some of these results are doubtful; see the notes after them.", "structure": {"cell": {"a": 10.988, "b": 8.3, "c": 4.604, "beta": 100.45}, "sites": [["Au", "4i", 0.1335, 0, 0.5817], ["Zn", "2a", 0, 0, 0], ["Ga", "4i", 0.2496, 0, 0.1406], ["Ga", "4i", 0.3766, 0, 0.6961], ["Ga", "8j", 0.0678, 0.2887, 0.78]], "relaxed_in": "r²SCAN", "starting_structure": "a calculated one from the Alexandria database"}, "values": {"sites": {"Au": {"Vzz_1e21_V_per_m2": 15.7, "asymmetry": 0.96, "Vzz_axis": "along b", "isotope": "197Au", "quadrupole_coupling_size_MHz": 207, "highest_NQR_line_MHz": 119}, "Zn": {"Vzz_1e21_V_per_m2": -4.08, "asymmetry": 0.45, "isotope": "67Zn", "quadrupole_coupling_size_MHz": 12.0, "highest_NQR_line_MHz": 3.48}, "Ga1": {"Vzz_1e21_V_per_m2": 6.2, "asymmetry": 0.79, "isotope": "69Ga", "quadrupole_coupling_size_MHz": 25.7, "highest_NQR_line_MHz": 14.1}, "Ga2": {"Vzz_1e21_V_per_m2": -5.58, "asymmetry": 0.01, "isotope": "69Ga", "quadrupole_coupling_size_MHz": 23.1, "highest_NQR_line_MHz": 11.5}, "Ga3": {"Vzz_1e21_V_per_m2": -2.48, "asymmetry": 0.5, "isotope": "69Ga", "quadrupole_coupling_size_MHz": 10.2, "highest_NQR_line_MHz": 5.33}}}, "ground_state": {"method": "r²SCAN", "program": "dft", "energy_above_hull_meV_per_atom": 122, "magnetic_order": "none"}, "notes_on_the_results": {"notes": ["By Löwdin's projections in the DFT code, Au's d orbitals hold 9.60 electrons, and dxy + dx²−y² − (dxz + dyz)/2 − dz² is −0.06, with z along the axis of Vzz. These counts move charge from anions to cations, so they compare only between sites with like neighbours, and to about 0.03 electron. A positive imbalance makes Vzz more positive, but uneven p orbitals, which aren't counted, often outweigh it.", "The gradient at Au is less sure than the known error says. Those of linear gold(I) were 11 to 38% too small, and those of square-planar gold(III) up to 1.9 mm/s off, most of all where the measured one is near zero.", "At Zn, Ga1, Ga2 and Ga3, a coarser mesh of k-points may change the gradient by up to a quarter, or by 0.04 × 10²¹ V/m² where it is small.", "Where the asymmetry is near 1, Vzz's sign and axis say little."]}, "run_times": {"this_property": ["r²SCAN single point with electric field gradients (11 atoms, 1,008 k-points): 3.9 min on 4 vCPUs (Intel Xeon).", "r²SCAN single point with electric field gradients on a coarser k-mesh as a check (11 atoms, 441 k-points): 58 s on 4 vCPUs (Intel Xeon).", "r²SCAN single point (11 atoms, 441 k-points): 31 s on 16 vCPUs (Intel Xeon).", "Together these used 28 vCPU-minutes."]}}